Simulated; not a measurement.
{"material": "amorphous Nb₀.₉Hf₀.₁O₂.₄₅ on GaN", "family": "amorphous insulators on GaN and silicon carbide", "design": {"channel": "GaN", "host": "Nb", "guest": "Hf", "share": 0.1, "nitrogen": 0}, "what": "one periodic stack of amorphous Nb₀.₉Hf₀.₁O₂.₄₅ and GaN(0001), with two interfaces", "formula": "Ga120Hf3Nb28H18N120O85", "method": "Quenched from the melt with the learned potential PET-MAD, and partly relaxed in r²SCAN with the channel's inner planes held. The barriers use this stack's line-up, HSE06 edges for the channel, and dielectric-dependent PBE0 edges for the vibrating glass. The channel is two mirrored halves, whose backs are capped with hydrogen and face each other across a gap.", "check_against_measurements": {"summary": "Barriers for holes were compared with 18 photoemission values from three groups, mostly of simple oxides on GaN. A change of insulator within one group's values was 0.63 eV off, against 1.03 eV for predicting no change, but among the metal oxides alone it was hardly better than predicting no change. Barriers for electrons failed the same check (1.6 eV off, no better than no change), and oxynitrides, the interface's own dipole and the other properties are unchecked.", "properties": {"barrier for holes": {"bar": "missed, with an error in a change of 0.63 eV, where 0.5 was allowed and predicting no change gives 1.03", "least_change_taken_as_resolved": "0.65 eV"}}, "failed": {"barrier for electrons": "an error in a change of 1.63 eV, against a bar of 0.50 and 1.60 for predicting no change"}}, "known_limit": "Against 12 measured cases on GaN and SiC, ten of this method's conduction edges were within about 0.8 eV, as often high as low. MgO's was about 3 eV too low, and that of an oxide of Al and Ti 1.5 eV too high. So a change in the barrier for electrons between insulators was no better than predicting none.", "caveats": ["By our own rule, a cell is partly crystallised if its cations' strongest Bragg peak is over half a perfect crystal's. Glassy ones have 0.15 to 0.4 of it, and some lie between.", "The hybrid's gaps of these glasses can miss those of real films by about 2 eV either way. Silica's is 9.9 eV against a measured 8.9 (Afanas'ev and Stesmans, 2000), and MgO's barriers on GaN are 2.3 eV for holes and 0.1 for electrons, against a measured 1.2 and 2.8 (Supardan and colleagues, 2019)."], "quench_ps": 13.8, "partly_crystallised": false, "strongest_bragg_peak_of_the_cations": 0.338, "barriers_ev": {"electrons": 1.141, "holes": 1.055}, "r2scan_gap_at_one_k_point_ev": 2.225, "largest_force_left_ev_angstrom": 0.135, "structure_from_learned_potential": {"lattice_angstrom": [[9.567, 5.524, 0.0], [-9.567, 5.524, 0.0], [0.0, 0.0, 50.875]], "sites_fractional": [["Ga", 0.0073, 0.5032, 0.5477], ["Ga", 0.1676, 0.8359, 0.5499], ["Ga", 0.9981, 0.0038, 0.5484], ["Ga", 0.1657, 0.3321, 0.5523], ["Ga", 0.3335, 0.6689, 0.5527], ["Ga", 0.332, 0.1656, 0.5516], ["Ga", 0.4985, 0.5026, 0.5532], ["Ga", 0.6636, 0.8337, 0.5501], ["Ga", 0.5082, 0.0064, 0.5527], ["Ga", 0.6748, 0.3443, 0.5516], ["Ga", 0.8379, 0.6757, 0.5516], ["Ga", 0.8361, 0.1749, 0.5518], ["N", 0.1728, 0.672, 0.5377], ["N", 0.339, 0.0027, 0.5399], ["N", 0.1692, 0.1692, 0.538], ["N", 0.332, 0.5011, 0.5402], ["N", 0.4978, 0.8354, 0.5392], ["N", 0.5014, 0.3363, 0.5412], ["N", 0.6655, 0.6661, 0.5392], ["N", 0.828, 0.0034, 0.5387], ["N", 0.6696, 0.1753, 0.539], ["N", 0.8401, 0.51, 0.5384], ["N", 0.0035, 0.8391, 0.5378], ["N", 0.0031, 0.3326, 0.5378], ["Ga", 0.1685, 0.6677, 0.4998], ["Ga", 0.3348, 0.0006, 0.5008], ["Ga", 0.1675, 0.1676, 0.5001], ["Ga", 0.3329, 0.5001, 0.5012], ["Ga", 0.499, 0.8335, 0.5007], ["Ga", 0.5002, 0.334, 0.5012], ["Ga", 0.6663, 0.666, 0.5006], ["Ga", 0.832, 0.0007, 0.5002], ["Ga", 0.6671, 0.1677, 0.5007], ["Ga", 0.8339, 0.5015, 0.5001], ["Ga", 0.0003, 0.8335, 0.4998], ["Ga", 0.0005, 0.3321, 0.4999], ["N", 0.0, 0.5, 0.4879], ["N", 0.1667, 0.8333, 0.4879], ["N", 0.0, 0.0, 0.4879], ["N", 0.1667, 0.3333, 0.4879], ["N", 0.3333, 0.6667, 0.4879], ["N", 0.3333, 0.1667, 0.4879], ["N", 0.5, 0.5, 0.4879], ["N", 0.6667, 0.8333, 0.4879], ["N", 0.5, 0.0, 0.4879], ["N", 0.6667, 0.3333, 0.4879], ["N", 0.8333, 0.6667, 0.4879], ["N", 0.8333, 0.1667, 0.4879], ["Ga", 0.0, 0.5, 0.4494], ["Ga", 0.1667, 0.8333, 0.4494], ["Ga", 0.0, 0.0, 0.4494], ["Ga", 0.1667, 0.3333, 0.4494], ["Ga", 0.3333, 0.6667, 0.4494], ["Ga", 0.3333, 0.1667, 0.4494], ["Ga", 0.5, 0.5, 0.4494], ["Ga", 0.6667, 0.8333, 0.4494], ["Ga", 0.5, 0.0, 0.4494], ["Ga", 0.6667, 0.3333, 0.4494], ["Ga", 0.8333, 0.6667, 0.4494], ["Ga", 0.8333, 0.1667, 0.4494], ["N", 0.1667, 0.6667, 0.4368], ["N", 0.3333, 1.0, 0.4368], ["N", 0.1667, 0.1667, 0.4368], ["N", 0.3333, 0.5, 0.4368], ["N", 0.5, 0.8333, 0.4368], ["N", 0.5, 0.3333, 0.4368], ["N", 0.6667, 0.6667, 0.4368], ["N", 0.8333, 1.0, 0.4368], ["N", 0.6667, 0.1667, 0.4368], ["N", 0.8333, 0.5, 0.4368], ["N", 0.0, 0.8333, 0.4368], ["N", 1.0, 0.3333, 0.4368], ["Ga", 0.1667, 0.6667, 0.3983], ["Ga", 0.3333, 1.0, 0.3983], ["Ga", 0.1667, 0.1667, 0.3983], ["Ga", 0.3333, 0.5, 0.3983], ["Ga", 0.5, 0.8333, 0.3983], ["Ga", 0.5, 0.3333, 0.3983], ["Ga", 0.6667, 0.6667, 0.3983], ["Ga", 0.8333, 1.0, 0.3983], ["Ga", 0.6667, 0.1667, 0.3983], ["Ga", 0.8333, 0.5, 0.3983], ["Ga", 0.0, 0.8333, 0.3983], ["Ga", 1.0, 0.3333, 0.3983], ["N", 0.0, 0.5, 0.3858], ["N", 0.1667, 0.8333, 0.3858], ["N", 0.0, 0.0, 0.3858], ["N", 0.1667, 0.3333, 0.3858], ["N", 0.3333, 0.6667, 0.3858], ["N", 0.3333, 0.1667, 0.3858], ["N", 0.5, 0.5, 0.3858], ["N", 0.6667, 0.8333, 0.3858], ["N", 0.5, 0.0, 0.3858], ["N", 0.6667, 0.3333, 0.3858], ["N", 0.8333, 0.6667, 0.3858], ["N", 0.8333, 0.1667, 0.3858], ["Ga", 0.0, 0.5, 0.3473], ["Ga", 0.1667, 0.8333, 0.3473], ["Ga", 0.0, 0.0, 0.3473], ["Ga", 0.1667, 0.3333, 0.3473], ["Ga", 0.3333, 0.6667, 0.3473], ["Ga", 0.3333, 0.1667, 0.3473], ["Ga", 0.5, 0.5, 0.3473], ["Ga", 0.6667, 0.8333, 0.3473], ["Ga", 0.5, 0.0, 0.3473], ["Ga", 0.6667, 0.3333, 0.3473], ["Ga", 0.8333, 0.6667, 0.3473], ["Ga", 0.8333, 0.1667, 0.3473], ["N", 0.1667, 0.6667, 0.3347], ["N", 0.3333, 1.0, 0.3347], ["N", 0.1667, 0.1667, 0.3347], ["N", 0.3333, 0.5, 0.3347], ["N", 0.5, 0.8333, 0.3347], ["N", 0.5, 0.3333, 0.3347], ["N", 0.6667, 0.6667, 0.3347], ["N", 0.8333, 1.0, 0.3347], ["N", 0.6667, 0.1667, 0.3347], ["N", 0.8333, 0.5, 0.3347], ["N", 0.0, 0.8333, 0.3347], ["N", 1.0, 0.3333, 0.3347], ["H", 0.3333, 1.0, 0.3147], ["H", 0.1667, 0.1667, 0.3147], ["H", 0.3333, 0.5, 0.3147], ["H", 0.5, 0.8333, 0.3147], ["H", 0.6667, 0.6667, 0.3147], ["H", 0.6667, 0.1667, 0.3147], ["H", 0.8333, 0.5, 0.3147], ["H", 0.0, 0.8333, 0.3147], ["H", 1.0, 0.3333, 0.3147], ["Ga", 0.0, 0.5007, 0.0006], ["Ga", 0.1702, 0.8405, 0.9991], ["Ga", 0.001, 0.0015, 0.0018], ["Ga", 0.1664, 0.3378, 0.9986], ["Ga", 0.338, 0.6713, 0.9991], ["Ga", 0.336, 0.1701, 0.9997], ["Ga", 0.4993, 0.4998, 0.9999], ["Ga", 0.6664, 0.8369, 0.0016], ["Ga", 0.4995, 0.0017, 0.9993], ["Ga", 0.6651, 0.3365, 0.0004], ["Ga", 0.8351, 0.6691, 0.0014], ["Ga", 0.8355, 0.1694, 0.0012], ["N", 0.1682, 0.6699, 0.0109], ["N", 0.3358, 0.0044, 0.013], ["N", 0.1691, 0.1718, 0.0116], ["N", 0.3334, 0.5026, 0.0119], ["N", 0.5006, 0.8373, 0.0133], ["N", 0.5002, 0.335, 0.0134], ["N", 0.6663, 0.6685, 0.0121], ["N", 0.8336, 0.0021, 0.0139], ["N", 0.6669, 0.1693, 0.0117], ["N", 0.8338, 0.5005, 0.0133], ["N", 0.0024, 0.835, 0.013], ["N", 0.0013, 0.3362, 0.0131], ["Ga", 0.1673, 0.6675, 0.0503], ["Ga", 0.3339, 0.0008, 0.0509], ["Ga", 0.1678, 0.1682, 0.0506], ["Ga", 0.3332, 0.5003, 0.0505], ["Ga", 0.4998, 0.834, 0.0512], ["Ga", 0.5, 0.3333, 0.0512], ["Ga", 0.6663, 0.6665, 0.0509], ["Ga", 0.8332, 0.0003, 0.0517], ["Ga", 0.6663, 0.1667, 0.0506], ["Ga", 0.8333, 0.4995, 0.0513], ["Ga", 0.0009, 0.8335, 0.0512], ["Ga", 0.0006, 0.3337, 0.0512], ["N", 0.0, 0.5, 0.0636], ["N", 0.1667, 0.8333, 0.0636], ["N", 0.0, 0.0, 0.0636], ["N", 0.1667, 0.3333, 0.0636], ["N", 0.3333, 0.6667, 0.0636], ["N", 0.3333, 0.1667, 0.0636], ["N", 0.5, 0.5, 0.0636], ["N", 0.6667, 0.8333, 0.0636], ["N", 0.5, 0.0, 0.0636], ["N", 0.6667, 0.3333, 0.0636], ["N", 0.8333, 0.6667, 0.0636], ["N", 0.8333, 0.1667, 0.0636], ["Ga", 0.0, 0.5, 0.1021], ["Ga", 0.1667, 0.8333, 0.1021], ["Ga", 0.0, 0.0, 0.1021], ["Ga", 0.1667, 0.3333, 0.1021], ["Ga", 0.3333, 0.6667, 0.1021], ["Ga", 0.3333, 0.1667, 0.1021], ["Ga", 0.5, 0.5, 0.1021], ["Ga", 0.6667, 0.8333, 0.1021], ["Ga", 0.5, 0.0, 0.1021], ["Ga", 0.6667, 0.3333, 0.1021], ["Ga", 0.8333, 0.6667, 0.1021], ["Ga", 0.8333, 0.1667, 0.1021], ["N", 0.1667, 0.6667, 0.1147], ["N", 0.3333, 1.0, 0.1147], ["N", 0.1667, 0.1667, 0.1147], ["N", 0.3333, 0.5, 0.1147], ["N", 0.5, 0.8333, 0.1147], ["N", 0.5, 0.3333, 0.1147], ["N", 0.6667, 0.6667, 0.1147], ["N", 0.8333, 1.0, 0.1147], ["N", 0.6667, 0.1667, 0.1147], ["N", 0.8333, 0.5, 0.1147], ["N", 0.0, 0.8333, 0.1147], ["N", 1.0, 0.3333, 0.1147], ["Ga", 0.1667, 0.6667, 0.1531], ["Ga", 0.3333, 1.0, 0.1531], ["Ga", 0.1667, 0.1667, 0.1531], ["Ga", 0.3333, 0.5, 0.1531], ["Ga", 0.5, 0.8333, 0.1531], ["Ga", 0.5, 0.3333, 0.1531], ["Ga", 0.6667, 0.6667, 0.1531], ["Ga", 0.8333, 1.0, 0.1531], ["Ga", 0.6667, 0.1667, 0.1531], ["Ga", 0.8333, 0.5, 0.1531], ["Ga", 0.0, 0.8333, 0.1531], ["Ga", 1.0, 0.3333, 0.1531], ["N", 0.0, 0.5, 0.1657], ["N", 0.1667, 0.8333, 0.1657], ["N", 0.0, 0.0, 0.1657], ["N", 0.1667, 0.3333, 0.1657], ["N", 0.3333, 0.6667, 0.1657], ["N", 0.3333, 0.1667, 0.1657], ["N", 0.5, 0.5, 0.1657], ["N", 0.6667, 0.8333, 0.1657], ["N", 0.5, 0.0, 0.1657], ["N", 0.6667, 0.3333, 0.1657], ["N", 0.8333, 0.6667, 0.1657], ["N", 0.8333, 0.1667, 0.1657], ["Ga", 0.0, 0.5, 0.2042], ["Ga", 0.1667, 0.8333, 0.2042], ["Ga", 0.0, 0.0, 0.2042], ["Ga", 0.1667, 0.3333, 0.2042], ["Ga", 0.3333, 0.6667, 0.2042], ["Ga", 0.3333, 0.1667, 0.2042], ["Ga", 0.5, 0.5, 0.2042], ["Ga", 0.6667, 0.8333, 0.2042], ["Ga", 0.5, 0.0, 0.2042], ["Ga", 0.6667, 0.3333, 0.2042], ["Ga", 0.8333, 0.6667, 0.2042], ["Ga", 0.8333, 0.1667, 0.2042], ["N", 0.1667, 0.6667, 0.2168], ["N", 0.3333, 1.0, 0.2168], ["N", 0.1667, 0.1667, 0.2168], ["N", 0.3333, 0.5, 0.2168], ["N", 0.5, 0.8333, 0.2168], ["N", 0.5, 0.3333, 0.2168], ["N", 0.6667, 0.6667, 0.2168], ["N", 0.8333, 1.0, 0.2168], ["N", 0.6667, 0.1667, 0.2168], ["N", 0.8333, 0.5, 0.2168], ["N", 0.0, 0.8333, 0.2168], ["N", 1.0, 0.3333, 0.2168], ["H", 0.3333, 1.0, 0.2368], ["H", 0.1667, 0.1667, 0.2368], ["H", 0.3333, 0.5, 0.2368], ["H", 0.5, 0.8333, 0.2368], ["H", 0.6667, 0.6667, 0.2368], ["H", 0.6667, 0.1667, 0.2368], ["H", 0.8333, 0.5, 0.2368], ["H", 0.0, 0.8333, 0.2368], ["H", 1.0, 0.3333, 0.2368], ["O", 0.9731, 0.476, 0.9633], ["O", 0.4627, 0.1727, 0.9212], ["Nb", 0.4106, 0.8158, 0.6638], ["Nb", 0.4412, 0.5481, 0.8891], ["Nb", 0.866, 0.3937, 0.6058], ["O", 0.9632, 0.2377, 0.7762], ["O", 0.294, 0.7789, 0.7957], ["O", 0.6898, 0.712, 0.6282], ["O", 0.534, 0.1263, 0.7256], ["O", 0.455, 0.3256, 0.7525], ["O", 0.9521, 0.6498, 0.9187], ["O", 0.0173, 0.5093, 0.7977], ["O", 0.4366, 0.6823, 0.6425], ["O", 0.5094, 0.409, 0.8083], ["O", 0.9728, 0.9904, 0.9663], ["Nb", 0.8078, 0.8135, 0.852], ["O", 0.559, 0.0273, 0.5879], ["O", 0.9904, 0.5572, 0.6258], ["Nb", 0.4993, 0.826, 0.9385], ["O", 0.7237, 0.6584, 0.8264], ["O", 0.3461, 0.9479, 0.6806], ["O", 0.6837, 0.9766, 0.9213], ["O", 0.2731, 0.3699, 0.784], ["Nb", 0.831, 0.5046, 0.9445], ["Nb", 0.1547, 0.1425, 0.6062], ["O", 0.2916, 0.132, 0.5878], ["O", 0.0638, 0.107, 0.7434], ["O", 0.7646, 0.2558, 0.6319], ["O", 0.8022, 0.001, 0.6218], ["Nb", 0.9986, 0.8292, 0.9083], ["Nb", 0.6832, 0.0718, 0.6163], ["O", 0.4052, 0.3992, 0.9136], ["O", 0.9498, 0.1614, 0.9205], ["Nb", 0.4038, 0.188, 0.7272], ["O", 0.8393, 0.3492, 0.9227], ["O", 0.8541, 0.7322, 0.5861], ["O", 0.1452, 0.3571, 0.9629], ["O", 0.8546, 0.1662, 0.9649], ["Nb", 0.3425, 0.0012, 0.94], ["O", 0.1422, 0.3194, 0.6872], ["Nb", 0.0092, 0.9206, 0.7264], ["O", 0.8785, 0.8858, 0.92], ["Nb", 0.8895, 0.076, 0.7537], ["O", 0.1284, 0.6391, 0.8472], ["O", 0.3299, 0.6708, 0.5904], ["O", 0.8958, 0.9151, 0.8238], ["Nb", 0.1128, 0.6791, 0.8127], ["O", 0.8417, 0.9085, 0.7244], ["Nb", 0.8593, 0.8613, 0.6105], ["O", 0.6429, 0.3869, 0.8597], ["Nb", 0.0149, 0.3458, 0.938], ["O", 0.045, 0.7814, 0.7077], ["O", 0.6637, 0.3602, 0.9636], ["Nb", 0.4844, 0.4935, 0.7727], ["O", 0.3809, 0.2625, 0.696], ["O", 0.4878, 0.9927, 0.9628], ["O", 0.5535, 0.8785, 0.7582], ["O", 0.0278, 0.9456, 0.6268], ["Hf", 0.8108, 0.1006, 0.8881], ["O", 0.6697, 0.8653, 0.965], ["O", 0.3622, 0.1779, 0.9632], ["O", 0.3409, 0.8323, 0.7341], ["O", 0.5011, 0.6919, 0.9162], ["Nb", 0.8402, 0.0047, 0.9464], ["O", 0.4456, 0.5912, 0.7485], ["Nb", 0.7405, 0.3582, 0.8884], ["O", 0.1341, 0.4042, 0.828], ["O", 0.98, 0.0181, 0.5842], ["O", 0.8442, 0.647, 0.9657], ["O", 0.6177, 0.6431, 0.8701], ["Nb", 0.1685, 0.6793, 0.6074], ["O", 0.9684, 0.2468, 0.8695], ["O", 0.4017, 0.4131, 0.8593], ["O", 0.5393, 0.8745, 0.6942], ["Nb", 0.5663, 0.4783, 0.8408], ["O", 0.7532, 0.9326, 0.8667], ["O", 0.4825, 0.5177, 0.59], ["O", 0.6824, 0.1741, 0.8813], ["O", 0.182, 0.9586, 0.9143], ["O", 0.5512, 0.9742, 0.6424], ["Hf", 0.8491, 0.7773, 0.7902], ["O", 0.6797, 0.6126, 0.7741], ["O", 0.0788, 0.0358, 0.6903], ["O", 0.4568, 0.6407, 0.797], ["Nb", 0.5246, 0.6717, 0.6105], ["O", 0.9755, 0.826, 0.7584], ["Nb", 0.2301, 0.8212, 0.7057], ["O", 0.2536, 0.6891, 0.6856], ["O", 0.2075, 0.5503, 0.766], ["O", 0.3808, 0.8742, 0.9201], ["O", 0.1522, 0.8019, 0.586], ["O", 0.0003, 0.7562, 0.8087], ["Nb", 0.491, 0.3427, 0.9394], ["O", 0.1992, 0.8859, 0.964], ["O", 0.7304, 0.4035, 0.5869], ["O", 0.8401, 0.2196, 0.5875], ["Nb", 0.3852, 0.7075, 0.7725], ["O", 0.8169, 0.9355, 0.7774], ["O", 0.6756, 0.4491, 0.9173], ["Nb", 0.2012, 0.209, 0.6781], ["O", 0.1086, 0.443, 0.9099], ["O", 0.3793, 0.7025, 0.9639], ["Hf", 0.095, 0.4537, 0.8647], ["O", 0.9548, 0.8139, 0.8721], ["O", 0.2684, 0.7852, 0.6351], ["Nb", 0.5647, 0.9679, 0.7269], ["O", 0.9086, 0.4569, 0.8736], ["O", 0.1604, 0.2921, 0.5882], ["O", 0.2435, 0.0192, 0.7301], ["O", 0.6399, 0.8181, 0.5869], ["O", 0.7574, 0.0944, 0.7309], ["O", 0.302, 0.5689, 0.8756], ["Nb", 0.124, 0.3943, 0.7911], ["O", 0.2209, 0.2198, 0.6393], ["O", 0.4902, 0.4661, 0.9645], ["O", 0.0388, 0.4958, 0.5833]]}, "structure_after_r2scan": {"lattice_angstrom": [[9.567, 5.524, 0.0], [-9.567, 5.524, 0.0], [0.0, 0.0, 50.875]], "sites_fractional": [["Ga", 0.0031, 0.4979, 0.5483], ["Ga", 0.1642, 0.8304, 0.551], ["Ga", 0.9974, 0.0007, 0.5484], ["Ga", 0.1637, 0.329, 0.5529], ["Ga", 0.3309, 0.6654, 0.5526], ["Ga", 0.3301, 0.1626, 0.5522], ["Ga", 0.4987, 0.504, 0.5531], ["Ga", 0.6637, 0.8335, 0.5513], ["Ga", 0.5045, 0.0023, 0.5523], ["Ga", 0.6718, 0.3391, 0.5519], ["Ga", 0.8352, 0.6728, 0.552], ["Ga", 0.8343, 0.17, 0.5509], ["N", 0.169, 0.6674, 0.538], ["N", 0.3346, 0.9983, 0.5401], ["N", 0.1682, 0.1669, 0.5382], ["N", 0.33, 0.4979, 0.5401], ["N", 0.4967, 0.8318, 0.5392], ["N", 0.4997, 0.3348, 0.5415], ["N", 0.6651, 0.667, 0.5392], ["N", 0.828, 0.0002, 0.5384], ["N", 0.6677, 0.1719, 0.5387], ["N", 0.8367, 0.5063, 0.5389], ["N", 0.002, 0.8353, 0.5381], ["N", 0.0018, 0.3295, 0.5376], ["Ga", 0.168, 0.6673, 0.5001], ["Ga", 0.3338, 0.9998, 0.5011], ["Ga", 0.1675, 0.1676, 0.5003], ["Ga", 0.3324, 0.4996, 0.5013], ["Ga", 0.4991, 0.8329, 0.5008], ["Ga", 0.4999, 0.3338, 0.5014], ["Ga", 0.6663, 0.6666, 0.5008], ["Ga", 0.8318, 0.0, 0.5002], ["Ga", 0.6668, 0.1674, 0.5006], ["Ga", 0.8336, 0.5013, 0.5004], ["Ga", 0.0003, 0.833, 0.5001], ["Ga", 0.0007, 0.332, 0.4999], ["N", 0.0, 0.5, 0.4879], ["N", 0.1667, 0.8333, 0.4879], ["N", 0.0, 0.0, 0.4879], ["N", 0.1667, 0.3333, 0.4879], ["N", 0.3333, 0.6667, 0.4879], ["N", 0.3333, 0.1667, 0.4879], ["N", 0.5, 0.5, 0.4879], ["N", 0.6667, 0.8333, 0.4879], ["N", 0.5, 0.0, 0.4879], ["N", 0.6667, 0.3333, 0.4879], ["N", 0.8333, 0.6667, 0.4879], ["N", 0.8333, 0.1667, 0.4879], ["Ga", 0.0, 0.5, 0.4494], ["Ga", 0.1667, 0.8333, 0.4494], ["Ga", 0.0, 0.0, 0.4494], ["Ga", 0.1667, 0.3333, 0.4494], ["Ga", 0.3333, 0.6667, 0.4494], ["Ga", 0.3333, 0.1667, 0.4494], ["Ga", 0.5, 0.5, 0.4494], ["Ga", 0.6667, 0.8333, 0.4494], ["Ga", 0.5, 0.0, 0.4494], ["Ga", 0.6667, 0.3333, 0.4494], ["Ga", 0.8333, 0.6667, 0.4494], ["Ga", 0.8333, 0.1667, 0.4494], ["N", 0.1667, 0.6667, 0.4368], ["N", 0.3333, 1.0, 0.4368], ["N", 0.1667, 0.1667, 0.4368], ["N", 0.3333, 0.5, 0.4368], ["N", 0.5, 0.8333, 0.4368], ["N", 0.5, 0.3333, 0.4368], ["N", 0.6667, 0.6667, 0.4368], ["N", 0.8333, 1.0, 0.4368], ["N", 0.6667, 0.1667, 0.4368], ["N", 0.8333, 0.5, 0.4368], ["N", 0.0, 0.8333, 0.4368], ["N", 1.0, 0.3333, 0.4368], ["Ga", 0.1667, 0.6667, 0.3983], ["Ga", 0.3333, 1.0, 0.3983], ["Ga", 0.1667, 0.1667, 0.3983], ["Ga", 0.3333, 0.5, 0.3983], ["Ga", 0.5, 0.8333, 0.3983], ["Ga", 0.5, 0.3333, 0.3983], ["Ga", 0.6667, 0.6667, 0.3983], ["Ga", 0.8333, 1.0, 0.3983], ["Ga", 0.6667, 0.1667, 0.3983], ["Ga", 0.8333, 0.5, 0.3983], ["Ga", 0.0, 0.8333, 0.3983], ["Ga", 1.0, 0.3333, 0.3983], ["N", 0.0, 0.5, 0.3858], ["N", 0.1667, 0.8333, 0.3858], ["N", 0.0, 0.0, 0.3858], ["N", 0.1667, 0.3333, 0.3858], ["N", 0.3333, 0.6667, 0.3858], ["N", 0.3333, 0.1667, 0.3858], ["N", 0.5, 0.5, 0.3858], ["N", 0.6667, 0.8333, 0.3858], ["N", 0.5, 0.0, 0.3858], ["N", 0.6667, 0.3333, 0.3858], ["N", 0.8333, 0.6667, 0.3858], ["N", 0.8333, 0.1667, 0.3858], ["Ga", 0.0, 0.5, 0.3473], ["Ga", 0.1667, 0.8333, 0.3473], ["Ga", 0.0, 0.0, 0.3473], ["Ga", 0.1667, 0.3333, 0.3473], ["Ga", 0.3333, 0.6667, 0.3473], ["Ga", 0.3333, 0.1667, 0.3473], ["Ga", 0.5, 0.5, 0.3473], ["Ga", 0.6667, 0.8333, 0.3473], ["Ga", 0.5, 0.0, 0.3473], ["Ga", 0.6667, 0.3333, 0.3473], ["Ga", 0.8333, 0.6667, 0.3473], ["Ga", 0.8333, 0.1667, 0.3473], ["N", 0.1667, 0.6667, 0.3347], ["N", 0.3333, 1.0, 0.3347], ["N", 0.1667, 0.1667, 0.3347], ["N", 0.3333, 0.5, 0.3347], ["N", 0.5, 0.8333, 0.3347], ["N", 0.5, 0.3333, 0.3347], ["N", 0.6667, 0.6667, 0.3347], ["N", 0.8333, 1.0, 0.3347], ["N", 0.6667, 0.1667, 0.3347], ["N", 0.8333, 0.5, 0.3347], ["N", 0.0, 0.8333, 0.3347], ["N", 1.0, 0.3333, 0.3347], ["H", 0.3333, 1.0, 0.3147], ["H", 0.1667, 0.1667, 0.3147], ["H", 0.3333, 0.5, 0.3147], ["H", 0.5, 0.8333, 0.3147], ["H", 0.6667, 0.6667, 0.3147], ["H", 0.6667, 0.1667, 0.3147], ["H", 0.8333, 0.5, 0.3147], ["H", 0.0, 0.8333, 0.3147], ["H", 1.0, 0.3333, 0.3147], ["Ga", 0.999, 0.4976, 0.0001], ["Ga", 0.1698, 0.8377, 0.999], ["Ga", 0.9998, 0.9981, 0.0019], ["Ga", 0.1651, 0.3347, 0.9983], ["Ga", 0.3373, 0.6681, 0.9992], ["Ga", 0.3354, 0.1665, 0.9995], ["Ga", 0.4983, 0.496, 0.9996], ["Ga", 0.6651, 0.8331, 0.0015], ["Ga", 0.4991, 0.9984, 0.9991], ["Ga", 0.6649, 0.3339, 0.0004], ["Ga", 0.8344, 0.6659, 0.0012], ["Ga", 0.8346, 0.1656, 0.0009], ["N", 0.1675, 0.667, 0.0109], ["N", 0.3357, 0.0016, 0.0129], ["N", 0.1684, 0.1689, 0.0114], ["N", 0.3326, 0.4991, 0.0118], ["N", 0.5, 0.8346, 0.0132], ["N", 0.4993, 0.3317, 0.0133], ["N", 0.6654, 0.665, 0.0121], ["N", 0.8325, 0.9987, 0.0139], ["N", 0.6665, 0.1663, 0.0116], ["N", 0.8337, 0.4979, 0.0133], ["N", 0.0019, 0.8319, 0.013], ["N", 0.0002, 0.3331, 0.0129], ["Ga", 0.167, 0.667, 0.0502], ["Ga", 0.334, 0.0005, 0.0508], ["Ga", 0.1678, 0.168, 0.0504], ["Ga", 0.3331, 0.4998, 0.0504], ["Ga", 0.4997, 0.8339, 0.0511], ["Ga", 0.4998, 0.3329, 0.0511], ["Ga", 0.6661, 0.6661, 0.0508], ["Ga", 0.833, 0.9999, 0.0516], ["Ga", 0.6661, 0.1663, 0.0505], ["Ga", 0.8334, 0.4993, 0.0512], ["Ga", 0.0008, 0.833, 0.0512], ["Ga", 0.0004, 0.3335, 0.051], ["N", 0.0, 0.5, 0.0636], ["N", 0.1667, 0.8333, 0.0636], ["N", 0.0, 0.0, 0.0636], ["N", 0.1667, 0.3333, 0.0636], ["N", 0.3333, 0.6667, 0.0636], ["N", 0.3333, 0.1667, 0.0636], ["N", 0.5, 0.5, 0.0636], ["N", 0.6667, 0.8333, 0.0636], ["N", 0.5, 0.0, 0.0636], ["N", 0.6667, 0.3333, 0.0636], ["N", 0.8333, 0.6667, 0.0636], ["N", 0.8333, 0.1667, 0.0636], ["Ga", 0.0, 0.5, 0.1021], ["Ga", 0.1667, 0.8333, 0.1021], ["Ga", 0.0, 0.0, 0.1021], ["Ga", 0.1667, 0.3333, 0.1021], ["Ga", 0.3333, 0.6667, 0.1021], ["Ga", 0.3333, 0.1667, 0.1021], ["Ga", 0.5, 0.5, 0.1021], ["Ga", 0.6667, 0.8333, 0.1021], ["Ga", 0.5, 0.0, 0.1021], ["Ga", 0.6667, 0.3333, 0.1021], ["Ga", 0.8333, 0.6667, 0.1021], ["Ga", 0.8333, 0.1667, 0.1021], ["N", 0.1667, 0.6667, 0.1147], ["N", 0.3333, 1.0, 0.1147], ["N", 0.1667, 0.1667, 0.1147], ["N", 0.3333, 0.5, 0.1147], ["N", 0.5, 0.8333, 0.1147], ["N", 0.5, 0.3333, 0.1147], ["N", 0.6667, 0.6667, 0.1147], ["N", 0.8333, 1.0, 0.1147], ["N", 0.6667, 0.1667, 0.1147], ["N", 0.8333, 0.5, 0.1147], ["N", 0.0, 0.8333, 0.1147], ["N", 1.0, 0.3333, 0.1147], ["Ga", 0.1667, 0.6667, 0.1531], ["Ga", 0.3333, 1.0, 0.1531], ["Ga", 0.1667, 0.1667, 0.1531], ["Ga", 0.3333, 0.5, 0.1531], ["Ga", 0.5, 0.8333, 0.1531], ["Ga", 0.5, 0.3333, 0.1531], ["Ga", 0.6667, 0.6667, 0.1531], ["Ga", 0.8333, 1.0, 0.1531], ["Ga", 0.6667, 0.1667, 0.1531], ["Ga", 0.8333, 0.5, 0.1531], ["Ga", 0.0, 0.8333, 0.1531], ["Ga", 1.0, 0.3333, 0.1531], ["N", 0.0, 0.5, 0.1657], ["N", 0.1667, 0.8333, 0.1657], ["N", 0.0, 0.0, 0.1657], ["N", 0.1667, 0.3333, 0.1657], ["N", 0.3333, 0.6667, 0.1657], ["N", 0.3333, 0.1667, 0.1657], ["N", 0.5, 0.5, 0.1657], ["N", 0.6667, 0.8333, 0.1657], ["N", 0.5, 0.0, 0.1657], ["N", 0.6667, 0.3333, 0.1657], ["N", 0.8333, 0.6667, 0.1657], ["N", 0.8333, 0.1667, 0.1657], ["Ga", 0.0, 0.5, 0.2042], ["Ga", 0.1667, 0.8333, 0.2042], ["Ga", 0.0, 0.0, 0.2042], ["Ga", 0.1667, 0.3333, 0.2042], ["Ga", 0.3333, 0.6667, 0.2042], ["Ga", 0.3333, 0.1667, 0.2042], ["Ga", 0.5, 0.5, 0.2042], ["Ga", 0.6667, 0.8333, 0.2042], ["Ga", 0.5, 0.0, 0.2042], ["Ga", 0.6667, 0.3333, 0.2042], ["Ga", 0.8333, 0.6667, 0.2042], ["Ga", 0.8333, 0.1667, 0.2042], ["N", 0.1667, 0.6667, 0.2168], ["N", 0.3333, 1.0, 0.2168], ["N", 0.1667, 0.1667, 0.2168], ["N", 0.3333, 0.5, 0.2168], ["N", 0.5, 0.8333, 0.2168], ["N", 0.5, 0.3333, 0.2168], ["N", 0.6667, 0.6667, 0.2168], ["N", 0.8333, 1.0, 0.2168], ["N", 0.6667, 0.1667, 0.2168], ["N", 0.8333, 0.5, 0.2168], ["N", 0.0, 0.8333, 0.2168], ["N", 1.0, 0.3333, 0.2168], ["H", 0.3333, 1.0, 0.2368], ["H", 0.1667, 0.1667, 0.2368], ["H", 0.3333, 0.5, 0.2368], ["H", 0.5, 0.8333, 0.2368], ["H", 0.6667, 0.6667, 0.2368], ["H", 0.6667, 0.1667, 0.2368], ["H", 0.8333, 0.5, 0.2368], ["H", 0.0, 0.8333, 0.2368], ["H", 1.0, 0.3333, 0.2368], ["O", 0.971, 0.4698, 0.9632], ["O", 0.4659, 0.1621, 0.9216], ["Nb", 0.3905, 0.7588, 0.6631], ["Nb", 0.4327, 0.5247, 0.8882], ["Nb", 0.8504, 0.3606, 0.6069], ["O", 0.9492, 0.1836, 0.7737], ["O", 0.2727, 0.7225, 0.791], ["O", 0.6843, 0.7164, 0.6293], ["O", 0.5125, 0.064, 0.7262], ["O", 0.4285, 0.257, 0.7534], ["O", 0.9494, 0.6435, 0.9184], ["O", 0.0006, 0.4607, 0.7942], ["O", 0.4003, 0.6146, 0.6419], ["O", 0.4888, 0.3635, 0.8091], ["O", 0.9685, 0.9785, 0.9665], ["Nb", 0.7945, 0.7809, 0.85], ["O", 0.5461, 0.0226, 0.5873], ["O", 0.9749, 0.5212, 0.6267], ["Nb", 0.4959, 0.8079, 0.9377], ["O", 0.7051, 0.6189, 0.8252], ["O", 0.3343, 0.8934, 0.6801], ["O", 0.6791, 0.954, 0.9207], ["O", 0.2531, 0.3164, 0.7833], ["Nb", 0.8293, 0.4986, 0.9442], ["Nb", 0.1512, 0.1353, 0.6062], ["O", 0.2924, 0.1298, 0.5883], ["O", 0.0545, 0.0431, 0.7429], ["O", 0.7318, 0.2092, 0.6304], ["O", 0.8236, 0.0069, 0.6232], ["Nb", 0.9995, 0.8212, 0.9064], ["Nb", 0.6731, 0.0338, 0.6134], ["O", 0.4003, 0.3829, 0.914], ["O", 0.9409, 0.1479, 0.9202], ["Nb", 0.3804, 0.1222, 0.7277], ["O", 0.8359, 0.3395, 0.9237], ["O", 0.8428, 0.7222, 0.5866], ["O", 0.1404, 0.3462, 0.9626], ["O", 0.8502, 0.1539, 0.9647], ["Nb", 0.3433, 0.9894, 0.9398], ["O", 0.1201, 0.2536, 0.6935], ["Nb", 0.9915, 0.8588, 0.7245], ["O", 0.8846, 0.8835, 0.9188], ["Nb", 0.881, 0.0246, 0.7507], ["O", 0.1125, 0.5976, 0.8435], ["O", 0.3202, 0.6642, 0.5898], ["O", 0.8773, 0.872, 0.8206], ["Nb", 0.0949, 0.6317, 0.8089], ["O", 0.8309, 0.8623, 0.7212], ["Nb", 0.8586, 0.8566, 0.6112], ["O", 0.636, 0.3587, 0.8603], ["Nb", 0.0089, 0.3331, 0.9377], ["O", 0.0267, 0.7175, 0.7061], ["O", 0.6633, 0.3523, 0.9638], ["Nb", 0.4592, 0.4328, 0.7718], ["O", 0.3599, 0.1981, 0.6968], ["O", 0.4877, 0.9846, 0.9626], ["O", 0.5426, 0.8177, 0.7546], ["O", 0.0291, 0.9335, 0.6266], ["Hf", 0.806, 0.0708, 0.8871], ["O", 0.6669, 0.8526, 0.9649], ["O", 0.3597, 0.1683, 0.9631], ["O", 0.3245, 0.7648, 0.7324], ["O", 0.4893, 0.6713, 0.9153], ["Nb", 0.8376, 0.9929, 0.9463], ["O", 0.4226, 0.5255, 0.7461], ["Nb", 0.7356, 0.3338, 0.8891], ["O", 0.1164, 0.3621, 0.8261], ["O", 0.9823, 0.0106, 0.5841], ["O", 0.8387, 0.6377, 0.9658], ["O", 0.6063, 0.6153, 0.8689], ["Nb", 0.1517, 0.6542, 0.6069], ["O", 0.9638, 0.216, 0.8687], ["O", 0.3913, 0.3797, 0.8605], ["O", 0.5299, 0.8253, 0.691], ["Nb", 0.5522, 0.4408, 0.8408], ["O", 0.7459, 0.9044, 0.8647], ["O", 0.4946, 0.5411, 0.589], ["O", 0.6815, 0.1498, 0.8826], ["O", 0.1826, 0.9455, 0.9133], ["O", 0.5383, 0.8801, 0.6339], ["Hf", 0.8239, 0.7229, 0.7885], ["O", 0.6548, 0.5548, 0.7734], ["O", 0.0697, 0.9782, 0.6887], ["O", 0.4321, 0.5859, 0.794], ["Nb", 0.5207, 0.6798, 0.6123], ["O", 0.944, 0.7581, 0.7557], ["Nb", 0.2136, 0.7659, 0.7051], ["O", 0.2403, 0.6333, 0.6844], ["O", 0.186, 0.4903, 0.7625], ["O", 0.3775, 0.8592, 0.9203], ["O", 0.1374, 0.7829, 0.5867], ["O", 0.9788, 0.7056, 0.806], ["Nb", 0.4901, 0.3315, 0.9398], ["O", 0.199, 0.8775, 0.9639], ["O", 0.7234, 0.3823, 0.5876], ["O", 0.8352, 0.1965, 0.587], ["Nb", 0.3629, 0.6484, 0.7681], ["O", 0.7994, 0.8839, 0.7739], ["O", 0.6738, 0.437, 0.9171], ["Nb", 0.1838, 0.1577, 0.6787], ["O", 0.1014, 0.4231, 0.909], ["O", 0.378, 0.6915, 0.964], ["Hf", 0.0865, 0.4215, 0.863], ["O", 0.9466, 0.7948, 0.8705], ["O", 0.2511, 0.7477, 0.6357], ["Nb", 0.5559, 0.9141, 0.7247], ["O", 0.903, 0.4278, 0.8739], ["O", 0.16, 0.2882, 0.5886], ["O", 0.223, 0.9453, 0.7288], ["O", 0.6524, 0.8423, 0.5882], ["O", 0.7445, 0.043, 0.7286], ["O", 0.293, 0.5417, 0.8737], ["Nb", 0.1037, 0.3428, 0.7894], ["O", 0.2047, 0.2006, 0.6406], ["O", 0.49, 0.4578, 0.9644], ["O", 0.0264, 0.4764, 0.5834]]}, "definitions": "The barrier for holes is the channel's valence edge less the insulator's, and that for electrons is the insulator's conduction edge less the channel's. By our own rule, the glass's valence edge passes over one filled level for every 20 anions, which in oxides usually puts it 0.2 to 0.7 eV under the highest, and with nitrogen can put it further. Its conduction edge passes over up to as many empty levels that are spread over fewer than ten atoms.", "run_times": ["r²SCAN and HSE06 on the channel's crystal (4 atoms): 11 s on 16 vCPUs (Intel Xeon).", "melt, quench and vibrations of the glass with PET-MAD, 6 runs (100 atoms): 1,700 to 2,120 s each on 4 vCPUs (AMD EPYC).", "r²SCAN relaxation of the glass in the DFT code, 6 runs (100 atoms): 446 to 1,122 s each on 16 vCPUs (AMD EPYC, Intel Xeon).", "levels of the glass in the DFT code, once with HSE06 and twice with dielectric-dependent PBE0, 6 runs (100 atoms): 338 to 763 s each on 16 vCPUs (AMD EPYC, Intel Xeon).", "melt and quench of the insulator on the channel with PET-MAD, 10 runs (284 atoms): 696 to 1,613 s each on 16 vCPUs (AMD EPYC, Intel Xeon).", "r²SCAN relaxation of the stack in the DFT code, 10 runs (374 atoms): 501 to 813 s each on 16 vCPUs (AMD EPYC, Intel Xeon)."]}